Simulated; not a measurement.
{"formula": "CaNi2In9", "space_group": "P6/mmm", "property": "optical response and colour of a metal", "method": {"name": "r²SCAN", "program": "dft", "known_error": "In our tests on 21 metals, its reflectance near 633 nm missed the measured one by 4 percentage points in the median, but by 19 to 28 in copper, TiN and AuAl₂, and in an earlier test by 38 in VN."}, "notes": ["The spectrum is that of independent particles, without local fields or spin–orbit coupling. The free electrons' damping isn't calculated, but taken as 0.1 eV. The transitions between bands are smeared by 0.1 eV, and their lifetimes, which would smooth peaks and dips, are left out.", "A reflectance is a flat surface's at normal incidence, and the colour is that of its mirror reflection in daylight. They and ε are means over polarisations. The film is free-standing and has that mean ε, and the sunlight is AM1.5G. The sphere is far smaller than the wavelength, and a value for a range is a mean over photon energy.", "The lowest plasmon is taken as the first energy at which ε₁ rises through zero with an ε₂ under 2, or under 5 if that zero is sharp. The strongest peak of energy loss can lie far higher. Over 8 eV ε₁ often grazes zero, so the plasmon can be many eV wide, and another zero could have counted. Its energy hasn't been tested against measurement."], "values": {"unscreened_plasma_energy_of_free_electrons_eV": 4.5, "polarisation_of_plasmon_and_onset": "none, as they are those of the mean ε", "lowest_plasmon_eV": 11.69, "interband_onset_eV": null, "reflectance_percent": {"450 nm": 68, "550 nm": 68, "633 nm": 72, "650 nm": 72}, "permittivity_at_633_nm": {"ε1": -18, "ε2": 25}, "interband_ε2": {"0.5 eV": 87, "0.75 eV": 71, "1 eV": 63, "1.25 eV": 57, "1.5 eV": 44, "2 eV": 23, "3 eV": 14, "5 eV": 3.8}, "plasmonic_quality_−ε1/ε2_at_633_nm": 0.71, "colour_CIELAB": {"L*": 86, "a*": 2, "b*": 1, "C*": 2}, "sunlight_absorbed_by_an_opaque_piece_percent": 29, "daylight_through_a_10_nm_film_percent": 18, "width_of_hyperbolic_range_eV": 0.0, "absorption_of_a_small_sphere_in_water_um2_per_um3": {"400 to 700 nm": 12, "700 to 1350 nm": 2.9}, "mean_interband_ε2_from_800_to_2500_nm": 63}, "structure": {"cell": {"a": 8.725, "c": 4.239}, "sites": [["Ca", "1a", 0, 0, 0], ["Ni", "2c", "1/3", "2/3", 0], ["In", "3f", 0.5, 0, 0], ["In", "6m", 0.2053, 0.4106, 0.5]], "relaxed_in": "r²SCAN", "starting_structure": "a guess, made by putting other elements into a structure that a learned potential had relaxed, and scaling its cell"}, "ground_state": {"method": "r²SCAN", "program": "dft", "energy_above_hull_meV_per_atom": 71, "magnetic_order": "none"}, "notes_on_the_results": {"notes": ["The free electrons' plasma energy is 4.50 eV (4.5 across c and 4.6 along c). With the transitions between bands, the lowest plasmon lies at 11.69 eV, where the mean ε₁ rises through zero and ε₂, with the free electrons' part, is 0.24.", "The mean ε₂ of the transitions between bands is already over 1 at 0.3 eV, the lowest energy that is looked at, so no onset is given. A clear window, in which it stays under 1 just above the plasmon, is looked for only where the plasmon lies under 5 eV.", "At 633 nm, by axis, ε is −23 + 25i across c and −7.0 + 24i along c. Depending on the polarisation, it reflects 76% across c and 63% along c, a contrast of 14 points by the unrounded values.", "The absorption of a small sphere of it in water has no strong, clear peak between 0.5 and 5 eV, but rises to 87 μm² per μm³ by 5 eV. The sphere's plasmon needs ε₁ near −3.5 and a small ε₂."]}, "run_times": {"this_property": ["r²SCAN single point with independent-particle optics (12 atoms, 250 k-points, 178 bands, k·p interpolation between the k-points): 2.6 min on 4 vCPUs (AMD EPYC)."]}}